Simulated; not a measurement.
{"formula": "BaGeTeO6", "space_group": "P-6c2", "property": "point defect", "of": {"defect": "Ni on Te's site"}, "method": {"name": "DD-RSH-CAM supercell at one k-point, with the atoms held where r²SCAN left them after a search in PBEsol, and corrected for its size", "program": "VASP 6.6.1, with our DFT code for the band gap and the permittivities, and pydefect 0.10.1 for the correction", "known_error": "Only four levels of V to Ni in semiconductors were checked, which were 0.5 eV from measured ones on average and up to 1.2."}, "notes": ["Charges from +2 to −4 were calculated, in a supercell of 72 atoms whose images lie 10.2 Å apart. There, at one mean-value k-point, away from Γ, VASP relaxed 32 defect structures with PBEsol, and then, with r²SCAN, the best at each charge that the defect held. A relaxation stops, often at its first step in the second functional, once it is predicted to gain under 4 meV more in the first or 8 meV in the second, and that gain is counted. One that runs out of steps may have up to 50 meV left. The size correction (after Kumagai and Oba) uses a static permittivity of 7.7 to 9.7 by axis.", "The remaining notes are on the crystal's structure and ground state.", "The gap in r²SCAN is typically 20 to 30% too narrow, by our tests."], "caution": "Some of these results are doubtful; see the notes after them.", "values": {"stable_charges": null, "transition_levels": null}, "structure": {"cell": {"a": 5.109, "c": 11.669}, "sites": [["Ba", "2b", 0, 0, 0.25], ["Ge", "2c", "1/3", "2/3", 0], ["Te", "2e", "2/3", "1/3", 0], ["O", "12l", 0.0039, 0.3885, 0.093]], "relaxed_in": "r²SCAN", "starting_structure": "a calculated one from the Open Quantum Materials Database"}, "ground_state": {"method": "r²SCAN", "program": "our DFT code", "energy_above_hull_meV_per_atom": 0, "magnetic_order": "none"}, "notes_on_the_results": {"notes": ["VASP then ran DD-RSH-CAM on seven of the defect's structures and on the perfect cell, with the atoms held. Those are the states that were stable in r²SCAN or might become so, with any other spin that lay lowest in PBEsol but that neither of the two could hold, and the hybrid hasn't tested any other charge. The valence-band top is the perfect cell's highest level, moved by r²SCAN's step from its k-point to the true top, and the gap of 7.0 eV is DD-RSH-CAM's by our DFT code. These values leave out spin–orbit coupling, which hardly changes the ground state's gap. DD-RSH-CAM's share of exact exchange falls from 100% at short range to 31% at long range, which is the inverse of the crystal's electronic permittivity, and is half way between at 0.3 Å.", "Its levels in DD-RSH-CAM aren't settled, since not every run finished soundly.", "Counting from the valence-band top, the study from r²SCAN's energies, in HSE06's gap of 4.9 eV, has (+2/+1) at 0.38 eV; (+1/0) at 0.86 eV; (0/−1) at 1.72 eV; (−1/−2) at 2.65 eV. That puts (+2/+1) 4.57 eV, (+1/0) 4.08 eV, (0/−1) 3.23 eV and (−1/−2) 2.29 eV below HSE06's conduction-band bottom. Not all of that study's levels are settled.", "These further numbers aren't settled. By DD-RSH-CAM's own states, at +2, 0, −1, −2 and −3, (+2/0) lies 1.99 eV above the valence-band top, (0/−1) lies 3.30 eV above the valence-band top, (−1/−2) lies 2.68 eV below the conduction-band bottom and (−2/−3) lies 2.61 eV below the conduction-band bottom."]}, "run_times": {"this_property": ["Our DFT code, r²SCAN DFPT permittivity and Born charges with their ground state (18 atoms, 50 k-points, further k-points of its own for the field's response): 37 s on 4 vCPUs (Intel Xeon 6975P-C).", "Our DFT code, RPA@r²SCAN dielectric matrix at one q-point with its ground state (18 atoms, 4 k-points, 1,101 empty bands, 150 eV screening cutoff): 24 s on 16 vCPUs (AMD EPYC).", "Our DFT code, DD-RSH-CAM single point (18 atoms, 32 k-points): 35 s on 16 vCPUs (AMD EPYC).", "Our DFT code, DD-RSH-CAM's screened stand-in single point with band energies (18 atoms, 32 k-points, bands at 1 k-point): 54 s on 16 vCPUs (AMD EPYC).", "Our DFT code, r²SCAN single point (18 atoms, 50 k-points): 15 s on 4 vCPUs (AMD EPYC).", "Our DFT code, HSE06 single point with band energies (18 atoms, 32 k-points, bands at 1 k-point): 45 s on 16 vCPUs (AMD EPYC).", "Our DFT code, r²SCAN single point with band energies (18 atoms, 108 k-points, bands at 4 k-points): 20 s on 4 vCPUs (AMD EPYC).", "Our DFT code, r²SCAN DFPT Γ-point phonons, permittivity and Born charges with their ground state (18 atoms, 50 k-points, further k-points of its own for the field's response): 74 s on 16 vCPUs (Intel Xeon).", "pydefect, finite-size charge corrections, 37 runs: 2 to 3 s each on 4 vCPUs, summing to 96 s.", "Its runs, timed or not, include those on the perfect crystal, and the semilocal search for the defect's structures."]}}